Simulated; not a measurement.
{"material": "amorphous SiO₂/largely crystalline HfO₂ with an oxide layer of 75% Li and 25% Sr", "family": "dipole layers between amorphous silica and largely crystalline hafnia", "design": {"dopant": "Sr", "codopant": "Li", "share": 75}, "added_cations_1e14_per_cm2": {"Li": 5.44, "Sr": 1.81}, "method": "Learned potentials made this structure. NEP89 quenched the two films, and PET-MAD relaxed them, and then, with every mass set to 25 u, melted the middle of the stack at 5000 K, held it at 3200 K for 4.5 ps, cooled it to 1400 K in 9 ps and then to 100 K, and relaxed it. r²SCAN at 500 eV (PAW, Γ point, dipole correction) then relaxed it for up to 12 steps, towards 0.12 eV/Å. Atoms tagged 0 stayed where the potentials put them, and those tagged 2 moved as one body. The undoped stacks' and crystalline oxides' values were calculated beforehand in the DFT code, with the same PAW files. A threshold shift is the vacuum step of a blank, which is the same stack with a layer of HfO₂, less this stack's.", "check_against_measurements": "This method missed its check: for six elements, differences between mean shifts were 0.32 V off, where 0.25 was allowed and predicting no change gives 0.44. That supports a large change's direction, and not its size. The other quantities are unchecked. No measured shift was compared for Li. Measured with Sr alone, in other stacks: the most negative of five caps of unknown dose (Kirsch et al., Applied Physics Letters, 2008), whose shifts were 0.25 to 0.6 V in size (Sivasubramani et al., VLSI Symposium 2007).", "limits": "There is no silicon channel, gate metal or fixed charge, and the layer was put at the interface by hand. The potentials have no explicit long-range electrostatics. PET-MAD's energies favour large dipoles more than r²SCAN's do, so it probably exaggerates differences between layers. The slab's free faces can set its gap. The melt's height is fixed by an assumed volume for each oxide, which the added thickness mostly repeats.", "note": "This is one small glass. Its step scatters from glass to glass by 0.6 to 1.2 V, depending on the layer, so only the mean of many is a prediction. A state's shares are as the DFT code divides it among the atoms, and another division would give other shares.", "zero_of_the_shifts": "The blank only adds HfO₂ to HfO₂, which should shift nothing, yet its vacuum step lies 0.26 ± 0.05 V from that of the stack with no layer, for an unknown cause. So the zero of these shifts is unsure by about that much, and those from the blank were mostly more negative than the measured ones.", "threshold_shift_of_all_cells_V": {"mean": -1.035, "standard_error": 0.076, "cells": 128, "mean_from_the_stack_with_no_layer": -0.77}, "r2SCAN": {"vacuum_step_hafnia_less_silica_eV": -0.964, "slab_gap_eV": 4.472, "highest_filled_state_shares": {"Si": 0.0, "O": 0.95, "Hf": 0.05, "Li": 0.0, "Sr": 0.0}, "lowest_empty_state_shares": {"Si": 0.02, "O": 0.48, "Hf": 0.45, "Li": 0.03, "Sr": 0.02}, "threshold_shift_V": -0.831, "largest_force_left_eV_per_angstrom": 0.05, "dopants": {"Li": {"effective_coordination_number": 2.96, "oxygen_bond_angstrom": 1.984, "share_of_its_oxygens_on_Si": 0.33, "share_of_its_oxygens_on_Hf": 0.78}, "Sr": {"effective_coordination_number": 4.54, "oxygen_bond_angstrom": 2.53, "share_of_its_oxygens_on_Si": 0.6, "share_of_its_oxygens_on_Hf": 0.6}}, "Si_O_Si_bridges": 43, "oxygens_on_one_Si": 10, "O_O_bonds": 0}, "structure_from_the_learned_potentials": {"cell_angstrom": [10.5, 10.5, 28.0], "elements": "Si O O Si O O Si O O O O O O O O O O O Si Si O Si O O O O Si Si O O Si O O Si Si O Si O Si Si O O O O Si Si O O O O O O O Si Si O O O Si Si Si O O Si O O O Si O O O Si O O O O Hf O O O O Hf O O O O Hf O O O O O O Hf O Hf O O Hf O O O O Hf Hf Hf Hf Hf O Hf Hf Hf Hf O Hf Hf Hf O Hf O O O O Hf O Hf O O O O O O O O O O Hf O O Hf O Hf O O Li Li Li Sr Li Li Sr Li O O O O O", "tags": "0010011010001101100100001001101110110010011110000110110111001001011101011112112111121122221212222122122211212111212211221112211122121222112221121111111111111", "positions_angstrom": [[9.808, 4.388, 6.089], [6.827, 3.411, 7.883], [10.239, 5.559, 10.246], [0.954, 9.727, 6.537], [6.502, 7.398, 5.541], [4.98, 6.717, 9.905], [2.947, 4.481, 9.26], [2.878, 5.903, 8.445], [8.639, 7.587, 9.871], [0.759, 0.532, 5.551], [5.803, 4.938, 6.093], [9.678, 7.114, 7.545], [5.353, 5.693, 12.476], [5.003, 0.181, 11.259], [9.866, 4.404, 7.704], [3.147, 8.371, 9.391], [3.559, 3.882, 13.64], [4.779, 7.23, 7.378], [6.358, 0.833, 6.525], [10.343, 2.569, 13.02], [8.28, 4.0, 5.695], [10.03, 7.358, 5.981], [0.396, 3.266, 5.596], [7.738, 0.859, 7.423], [6.109, 4.456, 10.352], [0.888, 8.255, 5.855], [6.811, 3.658, 6.287], [9.978, 7.134, 10.683], [2.383, 9.994, 11.316], [4.859, 0.7, 7.241], [10.328, 4.218, 9.254], [2.877, 7.531, 12.048], [10.279, 1.584, 11.72], [3.263, 0.778, 7.675], [5.816, 3.401, 9.142], [3.418, 4.846, 10.8], [3.914, 7.117, 8.721], [10.159, 9.804, 7.559], [6.082, 1.442, 11.372], [6.037, 6.415, 6.736], [4.265, 3.652, 8.702], [1.056, 0.327, 16.633], [5.978, 1.973, 9.832], [1.445, 3.838, 9.278], [4.967, 5.494, 10.967], [0.844, 1.93, 6.402], [7.196, 6.24, 7.895], [6.655, 10.052, 5.544], [10.175, 5.834, 5.415], [1.322, 3.242, 12.872], [9.302, 3.119, 9.943], [2.39, 1.992, 6.964], [0.807, 7.997, 10.38], [3.474, 0.62, 10.835], [7.415, 8.677, 5.938], [9.225, 3.683, 13.246], [2.794, 1.186, 13.926], [3.241, 0.886, 9.267], [9.21, 0.554, 8.07], [8.287, 7.394, 8.313], [2.834, 2.55, 13.042], [6.299, 2.237, 5.68], [8.869, 8.301, 5.294], [2.336, 8.408, 10.83], [10.222, 1.77, 7.601], [10.304, 6.072, 14.399], [7.725, 1.274, 11.521], [9.063, 1.663, 10.678], [7.6, 8.695, 7.58], [9.163, 0.44, 9.648], [2.43, 9.941, 7.205], [9.51, 7.41, 13.91], [3.089, 1.985, 17.927], [8.189, 8.285, 17.307], [5.693, 7.593, 17.742], [6.272, 8.877, 22.695], [4.524, 6.023, 18.45], [4.108, 4.74, 16.901], [2.774, 8.88, 22.697], [9.902, 10.449, 18.918], [6.465, 9.334, 14.919], [9.753, 9.388, 16.692], [7.753, 5.795, 16.633], [4.518, 6.474, 20.693], [10.384, 1.446, 14.173], [4.852, 2.4, 15.653], [4.516, 2.476, 22.269], [9.77, 6.438, 22.654], [1.02, 9.199, 20.884], [2.77, 3.625, 22.706], [9.696, 5.751, 18.958], [6.268, 1.183, 22.64], [5.757, 2.295, 12.659], [2.77, 10.314, 21.164], [1.012, 1.228, 20.684], [6.272, 10.314, 21.167], [4.516, 1.224, 20.683], [9.741, 7.396, 12.273], [9.771, 10.318, 21.17], [9.772, 8.882, 22.702], [6.344, 5.337, 19.045], [4.521, 9.197, 20.878], [8.02, 1.227, 20.688], [4.522, 7.73, 22.274], [10.363, 1.993, 16.1], [7.922, 6.563, 18.45], [1.018, 2.476, 22.274], [2.264, 3.818, 17.455], [6.265, 3.625, 22.697], [1.212, 6.711, 18.552], [4.951, 4.435, 14.988], [8.579, 4.911, 14.9], [8.023, 7.73, 22.274], [5.996, 10.377, 18.988], [6.268, 5.065, 21.173], [2.769, 5.066, 21.179], [4.466, 9.27, 18.301], [9.928, 8.749, 14.717], [1.021, 7.732, 22.279], [9.768, 1.186, 22.644], [2.755, 5.072, 19.104], [2.788, 10.193, 19.104], [4.107, 10.085, 16.586], [9.77, 5.068, 21.18], [8.024, 6.476, 20.692], [3.281, 1.268, 15.949], [8.833, 0.708, 16.439], [1.822, 2.871, 15.747], [8.021, 3.95, 20.887], [8.024, 9.199, 20.881], [3.164, 7.546, 18.426], [2.77, 6.437, 22.65], [7.973, 6.947, 14.25], [2.766, 1.183, 22.635], [1.019, 3.952, 20.892], [6.273, 6.434, 22.644], [6.622, 7.656, 15.729], [0.499, 8.236, 17.668], [4.516, 3.947, 20.882], [8.018, 2.479, 22.274], [9.768, 3.627, 22.706], [1.182, 0.83, 18.631], [0.522, 2.696, 18.062], [1.016, 6.479, 20.696], [7.958, 0.46, 18.768], [4.72, 1.642, 18.926], [9.985, 4.384, 17.717], [1.808, 5.628, 12.992], [4.736, 7.274, 13.214], [6.551, 4.028, 12.535], [6.839, 1.181, 14.723], [1.197, 0.133, 13.309], [1.076, 5.384, 17.114], [9.279, 3.624, 16.173], [3.153, 2.05, 11.529], [5.125, 6.487, 15.047], [6.809, 4.086, 14.491]]}, "structure_after_r2SCAN": {"cell_angstrom": [10.5, 10.5, 28.0], "elements": "Si O O Si O O Si O O O O O O O O O O O Si Si O Si O O O O Si Si O O Si O O Si Si O Si O Si Si O O O O Si Si O O O O O O O Si Si O O O Si Si Si O O Si O O O Si O O O Si O O O O Hf O O O O Hf O O O O Hf O O O O O O Hf O Hf O O Hf O O O O Hf Hf Hf Hf Hf O Hf Hf Hf Hf O Hf Hf Hf O Hf O O O O Hf O Hf O O O O O O O O O O Hf O O Hf O Hf O O Li Li Li Sr Li Li Sr Li O O O O O", "tags": "0010011010001101100100001001101110110010011110000110110111001001011101011112112111121122221212222122122211212111212211221112211122121222112221121111111111111", "positions_angstrom": [[9.808, 4.388, 6.089], [6.827, 3.411, 7.883], [10.252, 5.542, 10.231], [0.954, 9.727, 6.537], [6.502, 7.398, 5.541], [4.977, 6.704, 9.9], [2.948, 4.479, 9.256], [2.878, 5.903, 8.445], [8.639, 7.562, 9.874], [0.759, 0.532, 5.551], [5.803, 4.938, 6.093], [9.678, 7.114, 7.545], [5.351, 5.667, 12.473], [5.019, 0.156, 11.233], [9.866, 4.404, 7.704], [3.145, 8.37, 9.379], [3.614, 3.782, 13.678], [4.779, 7.23, 7.378], [6.358, 0.833, 6.525], [10.389, 2.455, 13.027], [8.28, 4.0, 5.695], [10.03, 7.358, 5.981], [0.396, 3.266, 5.596], [7.738, 0.859, 7.423], [6.112, 4.448, 10.349], [0.888, 8.255, 5.855], [6.811, 3.658, 6.287], [9.985, 7.109, 10.683], [2.392, 9.973, 11.305], [4.859, 0.7, 7.241], [10.338, 4.203, 9.25], [2.863, 7.496, 12.016], [10.315, 1.522, 11.695], [3.263, 0.778, 7.675], [5.815, 3.394, 9.145], [3.42, 4.832, 10.797], [3.914, 7.117, 8.721], [10.159, 9.804, 7.559], [6.095, 1.42, 11.364], [6.037, 6.415, 6.736], [4.265, 3.652, 8.702], [1.144, 0.15, 16.646], [5.988, 1.964, 9.828], [1.454, 3.824, 9.256], [4.968, 5.481, 10.963], [0.844, 1.93, 6.402], [7.196, 6.24, 7.895], [6.655, 10.052, 5.544], [10.175, 5.834, 5.415], [1.366, 3.139, 12.939], [9.327, 3.098, 9.942], [2.39, 1.992, 6.964], [0.794, 7.998, 10.365], [3.485, 0.596, 10.833], [7.415, 8.677, 5.938], [9.258, 3.557, 13.235], [2.873, 1.056, 13.921], [3.244, 0.883, 9.267], [9.21, 0.554, 8.07], [8.287, 7.394, 8.313], [2.88, 2.452, 13.085], [6.299, 2.237, 5.68], [8.869, 8.301, 5.294], [2.325, 8.393, 10.816], [10.222, 1.77, 7.601], [10.39, 5.954, 14.352], [7.739, 1.259, 11.515], [9.082, 1.645, 10.683], [7.6, 8.695, 7.58], [9.153, 0.427, 9.641], [2.43, 9.941, 7.205], [9.587, 7.304, 13.921], [3.206, 1.811, 17.918], [8.287, 8.113, 17.334], [5.781, 7.417, 17.757], [6.382, 8.675, 22.706], [4.629, 5.844, 18.475], [4.216, 4.579, 16.907], [2.884, 8.678, 22.707], [10.022, 10.25, 18.912], [6.568, 9.217, 14.975], [9.856, 9.234, 16.759], [7.874, 5.621, 16.654], [4.628, 6.273, 20.703], [10.419, 1.308, 14.163], [4.972, 2.24, 15.634], [4.627, 2.275, 22.279], [9.88, 6.236, 22.664], [1.13, 8.997, 20.894], [2.88, 3.423, 22.717], [9.807, 5.546, 18.972], [6.378, 0.982, 22.65], [5.771, 2.262, 12.658], [2.881, 10.112, 21.174], [1.122, 1.027, 20.694], [6.382, 10.113, 21.177], [4.626, 1.022, 20.694], [9.753, 7.337, 12.275], [9.882, 10.117, 21.18], [9.882, 8.68, 22.712], [6.452, 5.163, 19.057], [4.631, 8.995, 20.888], [8.131, 1.026, 20.698], [4.632, 7.529, 22.284], [10.463, 1.827, 16.109], [8.035, 6.374, 18.467], [1.128, 2.275, 22.284], [2.375, 3.649, 17.453], [6.375, 3.424, 22.707], [1.312, 6.516, 18.564], [5.037, 4.313, 15.005], [8.678, 4.783, 14.9], [8.133, 7.529, 22.285], [6.086, 10.178, 18.986], [6.378, 4.863, 21.183], [2.879, 4.864, 21.19], [4.546, 9.083, 18.304], [10.021, 8.623, 14.75], [1.131, 7.531, 22.289], [9.878, 0.984, 22.655], [2.862, 4.868, 19.111], [2.896, 10.027, 19.115], [4.173, 9.899, 16.593], [9.88, 4.866, 21.19], [8.134, 6.275, 20.702], [3.409, 1.109, 15.948], [8.929, 0.565, 16.488], [1.93, 2.684, 15.755], [8.131, 3.749, 20.897], [8.134, 8.998, 20.892], [3.26, 7.356, 18.467], [2.881, 6.236, 22.66], [8.06, 6.832, 14.29], [2.876, 0.982, 22.645], [1.13, 3.75, 20.902], [6.384, 6.233, 22.655], [6.723, 7.536, 15.772], [0.601, 8.033, 17.675], [4.626, 3.746, 20.892], [8.129, 2.277, 22.284], [9.878, 3.426, 22.716], [1.298, 0.67, 18.638], [0.631, 2.532, 18.064], [1.126, 6.278, 20.706], [8.059, 0.314, 18.749], [4.818, 1.414, 18.932], [10.087, 4.2, 17.709], [1.909, 5.542, 12.973], [4.833, 7.229, 13.299], [6.593, 3.991, 12.527], [6.994, 1.073, 14.71], [1.254, -0.012, 13.397], [1.187, 5.208, 17.107], [9.399, 3.467, 16.131], [3.177, 2.019, 11.544], [5.222, 6.366, 15.076], [6.89, 4.008, 14.477]]}, "run_times": ["melt and quench of 2 cells with the learned potential PET-MAD, 64 runs (157 atoms): 3,216 to 5,076 s each on 4 vCPUs (AMD EPYC).", "r²SCAN relaxation, 128 runs (157 atoms): 80 to 782 s each on 16 vCPUs (AMD EPYC, Intel Xeon).", "HSE06 single point, 4 runs (157 atoms): 375 to 654 s each on 16 vCPUs (AMD EPYC)."]}